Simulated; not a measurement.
{"formula": "Sr2YSbO6", "space_group": "Fm-3m", "property": "lattice thermal conductivity", "of": {"temperature_K": 300}, "method": {"name": "harmonic phonons by finite displacements in r²SCAN", "program": "Our DFT code for the forces and phonopy 4.13 for the interpolation, with our own scripts for the force constants and sums", "known_error": "In our tests of r²SCAN, 11 of 136 crystals with a measured structure had an imaginary mode, and in 7 crystals whose lowest mode was at 20i to 73i cm⁻¹, VASP's lay within 9 cm⁻¹ of it."}, "notes": ["The values leave out spin–orbit coupling.", "The remaining notes are on the crystal's structure and ground state.", "A real form can lie above another if it is made at high pressure or temperature. DFT can also misrank two forms, as r²SCAN puts rutile above anatase, and hcp Co above bcc.", "The gap in r²SCAN is typically 20 to 30% too narrow, by our tests."], "caution": "Some of these results are doubtful; see the notes after them.", "structure": {"cell": {"a": 8.308}, "sites": [["Sr", "8c", 0.25, 0.25, 0.25], ["Y", "4a", 0, 0, 0], ["Sb", "4b", 0.5, 0.5, 0.5], ["O", "24e", 0.2632, 0, 0]], "relaxed_in": "r²SCAN", "starting_structure": "a calculated one from the Materials Project"}, "values": {"conductivity_W_per_m_K": null}, "ground_state": {"method": "r²SCAN", "program": "our DFT code", "energy_above_hull_meV_per_atom": 48, "magnetic_order": "none"}, "notes_on_the_results": {"notes": ["No conductivity was calculated, since the Boltzmann equation needs every phonon to be real.", "There are imaginary modes at 8 of the 8 wavevectors that were calculated. The lowest calculated mode is 170i cm⁻¹ at Γ. It has 100% of its kinetic energy on O. O moves furthest. So the crystal would distort at 0 K, unless zero-point motion prevents it. Heat can make such a structure stable, which harmonic phonons can't show.", "The remaining notes are on the crystal's structure and ground state.", "The crystal lies 48 meV per atom above another structure of this formula, one from the Materials Project in space group P2_1/c."]}, "run_times": {"this_property": ["Our DFT code, r²SCAN single point, 18 runs: from 5 s (10 atoms, 4×4×4 k-mesh) to 81 s (40 atoms, 16 k-points) on 4 vCPUs, summing to 7.9 min.", "Our DFT code, r²SCAN single point, 20 runs (40 atoms, 16 k-points): 11 to 73 s each on 16 vCPUs, summing to 8.9 min.", "Our DFT code, r²SCAN DFPT permittivity and Born charges with their ground state (10 atoms, 4×4×4 k-mesh, further k-points of its own for the field's response): 11 s on 4 vCPUs (Intel Xeon 6975P-C).", "phonopy, phonon spectrum and thermal properties from given force constants (10 atoms): 4 s on 4 vCPUs (AMD EPYC).", "phonopy, phonon density of states from given force constants (10 atoms): 4 s on 4 vCPUs (AMD EPYC).", "Together these used 2.9 vCPU-hours."]}}